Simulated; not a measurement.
{"formula": "SrGeOS2", "space_group": "P2_12_12_1", "property": "refractive index and optical absorption", "method": {"name": "r²SCAN by independent particles, moved to HSE06's gap, without excitons, local fields, phonons or spin–orbit coupling", "program": "dft", "known_error": "In our tests on 54 crystals with direct gaps over 1.2 eV, it missed the refractive index measured below the gap by 3% on average, while Abbe numbers were about a quarter too high, and absorption near the edge was often only half the measured."}, "notes": ["The remaining notes are on the crystal's structure and ground state.", "The gap in r²SCAN is typically 20 to 30% too narrow, by our tests."], "values": {"refractive_index_at_long_wavelengths": 2.0, "electronic_permittivity": 4.0, "refractive_index_at_589_nm": 2.06, "refractive_index_at_589_nm_by_polarisation": {"along a": 1.98, "along b": 2.11, "along c": 2.09}, "birefringence_at_long_wavelengths": 0.121, "birefringence_at_589_nm": 0.136, "abbe_number": 24, "onset_of_direct_absorption_at_1_per_μm_eV": 4.5, "onset_above_band_gap_eV": 0.1, "onset_of_direct_absorption_at_10_per_μm_eV": 4.91, "direct_absorption_at_589_nm_per_μm": 0, "efficiency_of_an_ideal_solar_cell_0.5_μm_thick_by_direct_absorption_percent": 0.0}, "structure": {"cell": {"a": 4.69, "b": 8.106, "c": 12.205}, "sites": [["Sr", "4a", 0.1114, 0.0799, 0.1434], ["Ge", "4a", 0.2392, 0.3436, 0.5687], ["O", "4a", 0.022, 0.823, 0.0372], ["S", "4a", 0.0909, 0.4158, 0.0312], ["S", "4a", 0.1086, 0.2622, 0.7299]], "relaxed_in": "r²SCAN", "starting_structure": "a guess, made by putting other elements into another crystal's structure, and relaxing or resizing it with learned potentials"}, "ground_state": {"method": "r²SCAN", "program": "dft", "energy_above_hull_meV_per_atom": 0, "magnetic_order": "none"}, "notes_on_the_results": {"notes": ["Every transition is moved up by 0.66 eV, which makes the least direct gap 4.39 eV, as in HSE06. That is also its band gap.", "The transition across r²SCAN's least direct gap, at Γ, is allowed: its Kane energy 2|p|²/m is 1.88 eV, as a mean over polarisations (5.6 along a, 0.00 along b and 0.00 along c). Another strong transition lies only 0.13 eV higher, and isn't counted.", "Some polarisation reaches 1 per μm at 4.41 eV, and at 4.65 eV all of them do, a spread of 0.24 eV. By axis, it is first reached at 4.41 eV along a, 4.55 eV along b and 4.65 eV along c.", "Up to 11 eV, the mean ε₂, smoothed, has a peak of 6.6 at 7.0 eV.", "The onsets share the error of HSE06's gap. In our tests on crystals other than halides to which it gave 4 to 6 eV, HSE06 missed 14 measured band gaps by 0.4 eV on average, nearly always too narrow, and 28 edges of absorption by as much, either way."]}, "run_times": {"this_property": ["HSE06 single point with band energies (20 atoms, 18 k-points, bands at 7 k-points): 45 s on 16 vCPUs (AMD EPYC).", "r²SCAN single point with independent-particle optics, 2 runs (20 atoms, 36 k-points): 43 s (1 k-point for the optics, 64 empty bands) and 12 min (106 empty bands) on 4 vCPUs (AMD EPYC).", "Together these used 62 vCPU-minutes."]}}